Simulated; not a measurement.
{"subject": "A step of wet etching: the Si–H bond of SiH₂(NH₂)–H, attacked in water by HO₂⁻, as an oxidant, with 3 further water molecules", "context": "The cluster is a free molecule that stands for one site of hydrogen-rich nitride or polysilazane, with no lattice to hold it. The etchant is met in the SC-1 clean. Clusters and etchants are crossed systematically, so this needn't be a workable etch, and one step's rate isn't a film's etch rate.", "cluster_smiles": "N[SiH2:1][H:2]", "etchant_smiles": "[O-:3][OH:4]", "numbered_atoms": "1 is the centre, 2 leaves it, and 3 or an atom like it attacks, and parts from 4. Protons on N, O, S and halogens are free to move, so the names are of the starting forms.", "total_charge": -1, "method": {"search": "A learned potential (OrbMol-v2), with a correction for the solvent that we fitted to DFT, searched at random for the complexes, intermediates and saddles, with protons passing directly or by way of the other molecules. It kept only paths on which the named etchant breaks the named bond, though a water may bind the centre too, and which leave the cluster's other bonds whole. So an attack by another of the molecules, on another bond or on a capping group may be faster. Most of that search ran on a quicker network that we taught to copy the potential, which then refined the lowest. All structures are closed shells, so no path by way of radicals, or of the solid's own electrons and holes, was searched.", "structures_and_vibrations": "B3LYP-D4 in PySCF, in a C-PCM continuum of water with SMD's radii (but at least 2 Å for metals), then converged the lowest candidates, followed each saddle downhill to both its ends by relaxations in short steps, and gave the vibrations, by differences of its forces. Its basis is def2-SVP on H to F, and def2-TZVP on heavier atoms without the main groups' f functions, with diffuse functions on N, chalcogens and halogens. Every structure, vibration and energy here is from DFT or beyond. ", "energies": "Final energies are single points by PySCF, in the def2-TZVPD basis with density fitting, in SMD's continuum of water at 25 °C, with SMD18's radii for Br and I and at least 2 Å for each metal. Elements past Kr have def2's scalar-relativistic core potentials, and there is no other relativity, no spin–orbit coupling and no counterpoise correction. The second continuum is C-PCM, with 1.2 times the van der Waals radii (1.32 Å for H, and at least 2.4 Å for metals) and no surface tensions. The values in a vacuum are on the same structures. There most ions with two or more negative charges don't bind their last electrons, which only the basis holds in. CCSD(T) is a composite estimate of its basis limit in a vacuum, with ωB97M-V's solvation energy added: Hartree–Fock in quadruple zeta, MP2's correlation extrapolated from triple and quadruple zeta (both by PySCF), and Psi4's DLPNO-CCSD(T) less its local MP2 in triple zeta, with its normal cut-offs, but for a tight one on pairs and looser ones on triples. The bases are jun-cc-pV(n+d)Z for H, B to F and Al to Cl, cc-pwCVnZ for the d block, and aug-cc-pwCVnZ less its highest diffuse shell for the heavier p block, with core potentials from Cu on. The d block's outer cores and the heavier p block's d shells are correlated, and other cores are frozen. On 14 small reactions of ours, the local approximation was 0.014 eV (0.6% of their mean size) from canonical CCSD(T) on average, and at most 0.04 eV (3%), and bound every complex a little too weakly.", "charges_and_bond_orders": "Charges, Wiberg's bond orders (both in intrinsic atomic orbitals) and frontier levels are ωB97M-V's in SMD. Atoms are numbered by their lines in that point's own structure, and angles are in degrees.", "free_energies": "A free energy adds to each method's energy the zero-point and thermal terms of a rigid rotor and harmonic oscillator, with Grimme's free-rotor entropy for soft modes, at 1 mol/L. Each state is the lowest arrangement that was found for it, with no symmetry number or entropy of conformers, so values are for one bond. Changes of conformer and of hydrogen bonds, the moves of protons away from an intermediate's centre or within the reactants' and products' complexes, and a metal's uptake of water are all taken to be fast.", "barriers_and_rates": "The barrier is the largest rise in free energy along the path, from the separate reactants, their complex, or any intermediate that is reached before that rise's top. B3LYP-D4, with estimated thermal terms, judges which minima off the path are so reached. But where such a minimum seemed deep enough to raise the barrier, and its way in lay within about 30 kJ/mol of that top, ωB97M-V at 25 °C settles it for all methods. Every method's barrier is along the path that is lowest by ωB97M-V, which needn't be its own lowest. Rates are Eyring's, with no tunnelling or recrossing. The continuum is that of pure water at 25 °C at every temperature, which is a rough stand-in for a hot or concentrated bath, and its own entropy is counted in the energy. Bringing molecules together costs a gas's entropy here, so a barrier from the separate reactants probably grows too fast with temperature, by roughly 15 kJ/mol in 100 K, and these rates give no reliable activation energy."}, "known_errors": "These calculations missed their check against measurements, in every method. On 31 measured rates of molecules in water, ωB97M-V's barriers are 13 kJ/mol (17%) off on average, which is over a hundredfold in rate. It orders 49 of 53 clearly different pairs of molecules' rates rightly, but its differences are about as far off as the measured ones are large. Against 19 etch rates of Si, Ge and their compounds, each taken as one site's barrier, it's 27 kJ/mol (30%) off, and orders only 16 of 21 clear pairs rightly, so it doesn't predict selectivities. Its 22 activation energies are 30 kJ/mol (51%) too low on average. No molecule tested an oxidation, fluoride's attack on Si, or any bond of Si or Ge but Si–O, and nothing tested HfO₂, ZrO₂, a low-k film or any III–V compound but AlN. For Si–Si and Si–H bonds, ωB97M-V's barriers are 4 kJ/mol (5%) off on average against five etch rates of silicon, in baths with no oxidant. In our oxidations by peroxides, ωB97M-V is on average 14 kJ/mol (about 12% of the barrier) above CCSD(T) at 100 highest saddles whose O–O is over 1.7 Å, by up to 49, but on average level with it at 292 shorter ones. So a barrier with a long O–O is probably too high, and its choice between two mechanisms with unlike O–O lengths is unreliable. The products' complex is the lowest oxidised form that was found, which may lie further steps beyond the last saddle. In our own tests, three new searches in place of the one, with an earlier and less thorough way of following them up, moved 102 barriers by 4 kJ/mol (6%) on average, 13 of them by over 10, and by at most 26. Converging and vibrating the structures again in a triple-zeta basis on every atom moved 21 smaller cases' barriers by 1.2 kJ/mol (1.4%) on average, and by at most 4. The forces leave out the grid's response. Adding it, on a finer grid, moved 34 structures' free energies by 0.3 kJ/mol on average (0.4% of a typical barrier), and by at most 3.", "separate_reactants": {"about": "The zero of every level is the cluster alone at 1 mol/L, and the etchant together with its waters at 1 mol/L, each in the continuum. The etchant's waters are arranged as in a further search, for forms with fewer hydrogen bonds, whose softer vibrations lower the free energy. ", "cluster": {"centre": "Si2", "centre's_charge": 0.96, "centre's_neighbours": [{"atoms": "Si2–H5", "group": "H, which leaves", "length_ang": 1.484, "bond_order": 0.93, "charge": -0.17}, {"atoms": "Si2–N1", "group": "NH₂", "length_ang": 1.726, "bond_order": 0.86, "charge": -1.05, "hydrogen_bonds_accepted": 0, "angle_from_the_leaving_atom": 108}, {"atoms": "Si2–H6", "group": "H", "length_ang": 1.485, "bond_order": 0.93, "charge": -0.17, "angle_from_the_leaving_atom": 110}, {"atoms": "Si2–H7", "group": "H", "length_ang": 1.493, "bond_order": 0.88, "charge": -0.2, "angle_from_the_leaving_atom": 107}], "highest_filled_eV": -9.718, "lowest_empty_eV": 1.285}, "etchant_with_its_waters": {"molecules": "HO₂⁻ + 3 H₂O", "highest_filled_eV": -8.871, "imaginary_modes_counted_as_real_per_cm": ["54i"]}}, "mechanism": "oxidation in several steps", "lowest_path_found": [{"point": "the reactants' complex", "molecules": "SiH₅N + HO₂⁻ + 3 H₂O", "free_energy_at_25_C_kJ_per_mol": {"ωB97M-V": 26.2, "PBE0-D3(BJ)": 21.6, "r²SCAN-D4": 21.2, "LC-ωPBE-D3(BJ)": 27.3, "CCSD(T)": 27.0, "ωB97M-V in C-PCM": 29.5}, "energy_without_thermal_terms_by_ωB97M-V_kJ_per_mol": -26.9, "centre": "Si2", "centre's_charge": 0.95, "centre's_neighbours": [{"atoms": "Si2–H3", "group": "H, which leaves", "length_ang": 1.49, "bond_order": 0.9, "charge": -0.19}, {"atoms": "Si2–N1", "group": "NH₂", "length_ang": 1.737, "bond_order": 0.83, "charge": -1.01, "hydrogen_bonds_accepted": 1, "angle_from_the_leaving_atom": 115}, {"atoms": "Si2–H11", "group": "H", "length_ang": 1.483, "bond_order": 0.93, "charge": -0.17, "angle_from_the_leaving_atom": 108}, {"atoms": "Si2–H12", "group": "H", "length_ang": 1.483, "bond_order": 0.94, "charge": -0.17, "angle_from_the_leaving_atom": 108}], "imaginary_modes_counted_as_real_per_cm": ["11i"]}, {"point": "held point 1", "what": "No lower saddle was found for this part, in which Si2–O4 forms. In its place this is the structure relaxed with Si2–O4 held apart, from which DFT falls to the bonded side when it's let go.", "force_left_on_that_bond_eV_per_ang": 0.02, "free_energy_at_25_C_kJ_per_mol": {"ωB97M-V": 40.3, "PBE0-D3(BJ)": 38.7, "r²SCAN-D4": 37.6, "LC-ωPBE-D3(BJ)": 42.6, "CCSD(T)": 42.6, "ωB97M-V in C-PCM": 45.2}, "energy_without_thermal_terms_by_ωB97M-V_kJ_per_mol": -20.8, "centre": "Si2", "centre's_charge": 0.94, "centre's_neighbours": [{"atoms": "Si2–H3", "group": "H, which leaves", "length_ang": 1.489, "bond_order": 0.9, "charge": -0.19}, {"atoms": "Si2–N1", "group": "NH₂", "length_ang": 1.737, "bond_order": 0.83, "charge": -1.01, "hydrogen_bonds_accepted": 1, "angle_from_the_leaving_atom": 115}, {"atoms": "Si2–O4", "group": "O(O)", "length_ang": 3.369, "bond_order": 0, "charge": -0.6, "hydrogen_bonds_accepted": 2, "angle_from_the_leaving_atom": 82}, {"atoms": "Si2–H11", "group": "H", "length_ang": 1.484, "bond_order": 0.94, "charge": -0.16, "angle_from_the_leaving_atom": 108}, {"atoms": "Si2–H12", "group": "H", "length_ang": 1.484, "bond_order": 0.92, "charge": -0.18, "angle_from_the_leaving_atom": 108}]}, {"point": "intermediate 1", "what": "an adduct", "molecules": "SiH₆NO₂⁻ + 3 H₂O", "free_energy_at_25_C_kJ_per_mol": {"ωB97M-V": 27.9, "PBE0-D3(BJ)": 27.9, "r²SCAN-D4": 20.2, "LC-ωPBE-D3(BJ)": 36.3, "CCSD(T)": 31.2, "ωB97M-V in C-PCM": 23.4}, "energy_without_thermal_terms_by_ωB97M-V_kJ_per_mol": -52.3, "centre": "Si2", "centre's_charge": 0.98, "centre's_neighbours": [{"atoms": "Si2–H3", "group": "H, which leaves", "length_ang": 1.509, "bond_order": 0.83, "charge": -0.24}, {"atoms": "Si2–N1", "group": "NH₂", "length_ang": 1.772, "bond_order": 0.75, "charge": -1.0, "hydrogen_bonds_accepted": 1, "angle_from_the_leaving_atom": 123}, {"atoms": "Si2–O4", "group": "O(O)", "length_ang": 1.9, "bond_order": 0.39, "charge": -0.57, "hydrogen_bonds_accepted": 1, "angle_from_the_leaving_atom": 79}, {"atoms": "Si2–H11", "group": "H", "length_ang": 1.557, "bond_order": 0.78, "charge": -0.31, "angle_from_the_leaving_atom": 93}, {"atoms": "Si2–H12", "group": "H", "length_ang": 1.503, "bond_order": 0.86, "charge": -0.24, "angle_from_the_leaving_atom": 116}]}, {"point": "saddle 1", "what": "Between the two ends of its descents, H19 moves from O8 to N1.", "unstable_mode_per_cm": "994i", "that_mode_mostly_changes": ["N1–H19", "O8–H19"], "free_energy_at_25_C_kJ_per_mol": {"ωB97M-V": 35.6, "PBE0-D3(BJ)": 28.8, "r²SCAN-D4": 23.1, "LC-ωPBE-D3(BJ)": 37.6, "CCSD(T)": 40.8, "ωB97M-V in C-PCM": 32.8}, "energy_without_thermal_terms_by_ωB97M-V_kJ_per_mol": -27.6, "centre": "Si2", "centre's_charge": 0.97, "centre's_neighbours": [{"atoms": "Si2–H3", "group": "H, which leaves", "length_ang": 1.492, "bond_order": 0.88, "charge": -0.23}, {"atoms": "Si2–N1", "group": "NH₂", "length_ang": 1.909, "bond_order": 0.53, "charge": -0.91, "hydrogen_bonds_accepted": 1, "angle_from_the_leaving_atom": 90}, {"atoms": "Si2–O4", "group": "O(O)", "length_ang": 1.857, "bond_order": 0.47, "charge": -0.61, "hydrogen_bonds_accepted": 0, "angle_from_the_leaving_atom": 92}, {"atoms": "Si2–H11", "group": "H", "length_ang": 1.5, "bond_order": 0.87, "charge": -0.22, "angle_from_the_leaving_atom": 119}, {"atoms": "Si2–H12", "group": "H", "length_ang": 1.495, "bond_order": 0.88, "charge": -0.23, "angle_from_the_leaving_atom": 119}], "other_changing_bonds": [{"atoms": "N1–H19", "length_ang": 1.332, "bond_order": 0.41}, {"atoms": "O8–H19", "length_ang": 1.19, "bond_order": 0.46}]}, {"point": "intermediate 2", "what": "an adduct", "molecules": "SiH₆NO₂⁻ + 3 H₂O", "free_energy_at_25_C_kJ_per_mol": {"ωB97M-V": -8.4, "PBE0-D3(BJ)": -8.7, "r²SCAN-D4": -16.1, "LC-ωPBE-D3(BJ)": -5.8, "CCSD(T)": -6.5, "ωB97M-V in C-PCM": -4.3}, "energy_without_thermal_terms_by_ωB97M-V_kJ_per_mol": -70.6, "centre": "Si2", "centre's_charge": 0.98, "centre's_neighbours": [{"atoms": "Si2–H3", "group": "H, which leaves", "length_ang": 1.489, "bond_order": 0.89, "charge": -0.2}, {"atoms": "Si2–N1", "group": "NH₃", "length_ang": 2.172, "bond_order": 0.33, "charge": -0.77, "hydrogen_bonds_accepted": 0, "angle_from_the_leaving_atom": 83}, {"atoms": "Si2–O5", "group": "O(O)", "length_ang": 1.744, "bond_order": 0.58, "charge": -0.64, "hydrogen_bonds_accepted": 0, "angle_from_the_leaving_atom": 91}, {"atoms": "Si2–H11", "group": "H", "length_ang": 1.486, "bond_order": 0.89, "charge": -0.21, "angle_from_the_leaving_atom": 120}, {"atoms": "Si2–H12", "group": "H", "length_ang": 1.486, "bond_order": 0.89, "charge": -0.22, "angle_from_the_leaving_atom": 120}]}, {"point": "saddle 2", "what": "Between the two ends of its descents, Si2–O6 forms.", "unstable_mode_per_cm": "141i", "that_mode_mostly_changes": ["Si2–O6"], "free_energy_at_25_C_kJ_per_mol": {"ωB97M-V": 44.0, "PBE0-D3(BJ)": 43.4, "r²SCAN-D4": 33.7, "LC-ωPBE-D3(BJ)": 49.0, "CCSD(T)": 52.2, "ωB97M-V in C-PCM": 40.2}, "energy_without_thermal_terms_by_ωB97M-V_kJ_per_mol": -35.5, "centre": "Si2", "centre's_charge": 0.97, "centre's_neighbours": [{"atoms": "Si2–H3", "group": "H, which leaves", "length_ang": 1.514, "bond_order": 0.84, "charge": -0.26}, {"atoms": "Si2–N1", "group": "NH₃", "length_ang": 2.032, "bond_order": 0.42, "charge": -0.76, "hydrogen_bonds_accepted": 0, "angle_from_the_leaving_atom": 89}, {"atoms": "Si2–O5", "group": "O(O)", "length_ang": 1.801, "bond_order": 0.53, "charge": -0.6, "hydrogen_bonds_accepted": 0, "angle_from_the_leaving_atom": 99}, {"atoms": "Si2–O6", "group": "OH", "length_ang": 2.498, "bond_order": 0.15, "charge": -0.92, "hydrogen_bonds_accepted": 2, "angle_from_the_leaving_atom": 174}, {"atoms": "Si2–H11", "group": "H", "length_ang": 1.49, "bond_order": 0.83, "charge": -0.24, "angle_from_the_leaving_atom": 103}, {"atoms": "Si2–H12", "group": "H", "length_ang": 1.498, "bond_order": 0.82, "charge": -0.24, "angle_from_the_leaving_atom": 104}]}, {"point": "intermediate 3", "what": "an adduct", "molecules": "SiH₈NO₃⁻ + 2 H₂O", "free_energy_at_25_C_kJ_per_mol": {"ωB97M-V": 6.8, "PBE0-D3(BJ)": 7.8, "r²SCAN-D4": -0.9, "LC-ωPBE-D3(BJ)": 12.1, "CCSD(T)": 9.5, "ωB97M-V in C-PCM": 2.0}, "energy_without_thermal_terms_by_ωB97M-V_kJ_per_mol": -71.4, "centre": "Si2", "centre's_charge": 1.04, "centre's_neighbours": [{"atoms": "Si2–H3", "group": "H, which leaves", "length_ang": 1.522, "bond_order": 0.75, "charge": -0.28}, {"atoms": "Si2–N1", "group": "NH₃", "length_ang": 2.093, "bond_order": 0.38, "charge": -0.75, "hydrogen_bonds_accepted": 0, "angle_from_the_leaving_atom": 88}, {"atoms": "Si2–O4", "group": "O(O)", "length_ang": 1.895, "bond_order": 0.42, "charge": -0.55, "hydrogen_bonds_accepted": 1, "angle_from_the_leaving_atom": 82}, {"atoms": "Si2–O8", "group": "OH", "length_ang": 1.792, "bond_order": 0.53, "charge": -0.91, "hydrogen_bonds_accepted": 1, "angle_from_the_leaving_atom": 93}, {"atoms": "Si2–H11", "group": "H", "length_ang": 1.539, "bond_order": 0.78, "charge": -0.31, "angle_from_the_leaving_atom": 97}, {"atoms": "Si2–H12", "group": "H", "length_ang": 1.551, "bond_order": 0.69, "charge": -0.31, "angle_from_the_leaving_atom": 167}]}, {"point": "saddle 3", "what": "Between the two ends of its descents, H3–O4 forms, Si2–H3 breaks and O4–O5 breaks.", "unstable_mode_per_cm": "741i", "that_mode_mostly_changes": ["H3–O4"], "free_energy_at_25_C_kJ_per_mol": {"ωB97M-V": 65.5, "PBE0-D3(BJ)": 53.6, "r²SCAN-D4": 14.2, "LC-ωPBE-D3(BJ)": 90.4, "CCSD(T)": 52.2, "ωB97M-V in C-PCM": 63.0}, "energy_without_thermal_terms_by_ωB97M-V_kJ_per_mol": -11.2, "centre": "Si2", "centre's_charge": 1.12, "centre's_neighbours": [{"atoms": "Si2–H3", "group": "H, which leaves", "length_ang": 1.618, "bond_order": 0.49, "charge": -0.19}, {"atoms": "Si2–N1", "group": "NH₃", "length_ang": 2.121, "bond_order": 0.36, "charge": -0.76, "hydrogen_bonds_accepted": 0, "angle_from_the_leaving_atom": 85}, {"atoms": "Si2–O4", "group": "O(O)", "length_ang": 1.77, "bond_order": 0.52, "charge": -0.58, "hydrogen_bonds_accepted": 1, "angle_from_the_leaving_atom": 60}, {"atoms": "Si2–O8", "group": "OH", "length_ang": 1.78, "bond_order": 0.54, "charge": -0.93, "hydrogen_bonds_accepted": 1, "angle_from_the_leaving_atom": 95}, {"atoms": "Si2–H11", "group": "H", "length_ang": 1.52, "bond_order": 0.8, "charge": -0.27, "angle_from_the_leaving_atom": 96}, {"atoms": "Si2–H12", "group": "H", "length_ang": 1.512, "bond_order": 0.77, "charge": -0.29, "angle_from_the_leaving_atom": 157}], "other_changing_bonds": [{"atoms": "H3–O4", "length_ang": 1.701, "bond_order": 0.24}, {"atoms": "O4–O5", "length_ang": 1.738, "bond_order": 0.68}]}, {"point": "the products' complex", "molecules": "SiH₄NO⁻ + 4 H₂O", "free_energy_at_25_C_kJ_per_mol": {"ωB97M-V": -426.8, "PBE0-D3(BJ)": -425.2, "r²SCAN-D4": -428.6, "LC-ωPBE-D3(BJ)": -425.7, "CCSD(T)": -438.6, "ωB97M-V in C-PCM": -424.6}, "energy_without_thermal_terms_by_ωB97M-V_kJ_per_mol": -497.6, "centre": "Si2", "centre's_charge": 1.3, "centre's_neighbours": [{"atoms": "Si2–H3", "group": "H(O), which leaves", "length_ang": 2.782, "bond_order": 0, "charge": 0.37}, {"atoms": "Si2–N1", "group": "NH₂", "length_ang": 1.753, "bond_order": 0.75, "charge": -1.03, "hydrogen_bonds_accepted": 1}, {"atoms": "Si2–O4", "group": "O", "length_ang": 1.607, "bond_order": 0.92, "charge": -1.04, "hydrogen_bonds_accepted": 2}, {"atoms": "Si2–H11", "group": "H", "length_ang": 1.498, "bond_order": 0.84, "charge": -0.24}, {"atoms": "Si2–H12", "group": "H", "length_ang": 1.495, "bond_order": 0.86, "charge": -0.23}]}], "another_path": {"mechanism": "oxidation in several steps", "points": ["the reactants' complex", "held point 1", "intermediate 1", {"point": "saddle 4", "what": "Between the two ends of its descents, H3–O5 forms, Si2–H3 breaks and O4–O5 breaks.", "unstable_mode_per_cm": "680i", "that_mode_mostly_changes": ["H3–O5", "O4–O5"], "free_energy_at_25_C_kJ_per_mol": {"ωB97M-V": 81.9, "PBE0-D3(BJ)": 64.1, "r²SCAN-D4": 29.8, "LC-ωPBE-D3(BJ)": 106.6, "CCSD(T)": 64.7, "ωB97M-V in C-PCM": 76.4}, "energy_without_thermal_terms_by_ωB97M-V_kJ_per_mol": 9.5, "centre": "Si2", "centre's_charge": 1.11, "centre's_neighbours": [{"atoms": "Si2–H3", "group": "H, which leaves", "length_ang": 1.643, "bond_order": 0.48, "charge": -0.21}, {"atoms": "Si2–N1", "group": "NH₂", "length_ang": 1.762, "bond_order": 0.75, "charge": -1.01, "hydrogen_bonds_accepted": 1, "angle_from_the_leaving_atom": 92}, {"atoms": "Si2–O5", "group": "O(O)", "length_ang": 1.722, "bond_order": 0.61, "charge": -0.57, "hydrogen_bonds_accepted": 1, "angle_from_the_leaving_atom": 62}, {"atoms": "Si2–H11", "group": "H", "length_ang": 1.505, "bond_order": 0.84, "charge": -0.23, "angle_from_the_leaving_atom": 93}, {"atoms": "Si2–H12", "group": "H", "length_ang": 1.512, "bond_order": 0.78, "charge": -0.27, "angle_from_the_leaving_atom": 159}], "other_changing_bonds": [{"atoms": "H3–O5", "length_ang": 1.723, "bond_order": 0.23}, {"atoms": "O4–O5", "length_ang": 1.711, "bond_order": 0.7}]}, "the products' complex"]}, "net_reaction": {"about": "That bond's reaction with the neutral reagent, between separate molecules in the continuum with no explicit water, each at 1 mol/L but for water, which is pure. The path's own products may differ from these, as by taking up water. Against eight measured equilibria, ωB97M-V's net reactions are 28 kJ/mol (109%) too favourable for the four in which HF replaces a borate's OH, and 6 (47%) off on average for the rest.", "smiles": "N[SiH3] + OO >> N[SiH2]O + O", "free_energy_at_25_C_kJ_per_mol": {"ωB97M-V": -439.5, "PBE0-D3(BJ)": -432.8, "r²SCAN-D4": -435.6, "LC-ωPBE-D3(BJ)": -439.6, "CCSD(T)": -450.9, "ωB97M-V in C-PCM": -436.5}, "energy_without_thermal_terms_by_ωB97M-V_kJ_per_mol": -455.3}, "other_saddles_or_held_points": {"about": "These are the structures' own B3LYP-D4 energies, with no thermal terms, above the reactants' complex. None is on the paths above.", "list": [{"between": ["the products' complex", "intermediate 2"], "is_a_saddle": true, "energy_kJ_per_mol": 54.0, "changing_bonds_ang": ["N–H 1.08", "Si–H 1.62", "H–O 1.68", "O–O 1.75"]}]}, "starts_in_the_search": 8361, "series": ["Si–H, with H or NH₂ on the centre, in which what changes is the number of NH₂ groups on the centre", "SiH₂(NH₂)–H with each etchant"], "structures_ang": {"the separate cluster": ["N -0.446 -0.321 -0.923", "Si 0.387 0.194 0.498", "H -0.854 -1.256 -0.936", "H -1.079 0.334 -1.383", "H 1.390 -0.844 0.846", "H 1.064 1.480 0.193", "H -0.462 0.414 1.705"], "the reactants' complex": ["N 0.374 1.094 -1.682", "Si 0.444 -0.260 -2.769", "H -0.239 -0.049 -4.076", "O 1.223 0.525 0.945", "O -0.010 -0.120 1.405", "O 0.234 -2.626 0.720", "O -2.048 1.085 0.265", "O -0.057 0.335 3.982", "H -0.021 0.145 2.989", "H -0.553 1.331 -1.313", "H -0.201 -1.414 -2.096", "H 1.870 -0.562 -3.041", "H -1.264 0.648 0.732", "H 0.047 -2.650 -0.230", "H 0.137 -1.649 0.974", "H -2.268 1.854 0.809", "H 1.014 0.722 -0.008", "H 0.836 1.950 -1.993", "H 0.481 -0.361 4.387"], "held point 1": ["N 0.344 -0.199 1.654", "Si 0.845 -1.618 0.786", "H 2.193 -1.522 0.162", "O 0.146 0.851 -1.397", "O 0.249 -0.054 -2.543", "O -2.525 -0.040 1.566", "O 2.600 1.516 -0.844", "O -2.399 0.996 -1.013", "H 0.451 0.678 1.140", "H 0.729 -0.084 2.593", "H 0.857 -2.738 1.760", "H -0.128 -1.925 -0.291", "H 0.132 -0.931 -2.138", "H -2.570 0.351 0.662", "H -1.552 -0.141 1.708", "H 3.019 0.724 -0.478", "H 1.647 1.236 -1.051", "H -2.651 1.926 -1.108", "H -1.386 0.972 -1.169"], "intermediate 1": ["N 1.280 1.105 -0.297", "Si 1.939 -0.539 -0.363", "H 1.766 -1.542 0.751", "O 0.216 -1.234 -0.759", "O -0.451 -0.672 -1.932", "O -0.780 1.248 1.599", "O -1.401 -1.478 1.360", "O -2.206 1.138 -0.791", "H 1.977 1.848 -0.275", "H 0.572 1.342 -0.992", "H 3.328 -0.067 0.160", "H 2.462 -1.071 -1.668", "H -1.105 -0.043 -1.533", "H 0.044 1.228 1.034", "H -0.993 0.297 1.727", "H -0.971 -2.123 1.941", "H -0.814 -1.432 0.551", "H -1.794 1.260 0.099", "H -3.069 0.734 -0.612"], "saddle 1": ["N -0.117 0.118 2.245", "Si 1.068 -0.732 1.013", "H -0.097 -1.106 0.159", "O 2.249 -1.593 -0.131", "O 2.371 -0.901 -1.412", "O -1.476 1.128 -1.671", "O -0.038 -0.930 -2.754", "O -1.390 1.811 0.880", "H -0.773 -0.540 2.677", "H 0.371 0.575 3.021", "H 1.582 -1.730 2.008", "H 1.751 0.575 0.767", "H 1.482 -1.002 -1.839", "H -1.441 1.388 -0.695", "H -1.328 1.950 -2.160", "H -0.556 -1.732 -2.586", "H -0.561 -0.199 -2.333", "H -2.281 1.898 1.247", "H -0.817 1.023 1.563"], "intermediate 2": ["N -1.138 -1.445 2.755", "Si -0.320 -0.949 0.805", "H -0.137 -2.423 0.698", "O 0.370 0.718 -1.105", "O 0.363 -0.717 -0.783", "O 1.403 0.708 -3.513", "O -2.037 1.263 -1.989", "O 2.563 1.659 -0.022", "H -1.952 -2.062 2.687", "H -0.455 -1.922 3.351", "H -1.659 -0.346 0.583", "H 0.637 -0.135 1.600", "H -2.641 1.052 -1.262", "H 1.021 0.710 -2.576", "H 2.361 0.641 -3.390", "H -1.441 -0.609 3.264", "H -1.119 1.044 -1.624", "H 1.704 1.291 -0.410", "H 2.477 1.525 0.933"], "saddle 2": ["N 2.014 0.520 0.649", "Si 0.782 -1.050 0.269", "H 1.738 -1.952 1.021", "O -1.405 -2.649 0.669", "O -0.382 -2.297 -0.307", "O -0.683 0.640 -0.845", "O 0.353 2.889 -0.215", "O -2.816 -0.404 0.108", "H 1.599 1.411 0.337", "H 2.200 0.614 1.652", "H -0.102 -0.524 1.347", "H 1.315 -1.051 -1.131", "H -0.100 2.016 -0.530", "H 0.641 3.334 -1.025", "H -0.585 0.444 -1.788", "H -3.456 -0.503 -0.611", "H -2.050 -1.901 0.537", "H 2.922 0.425 0.185", "H -1.983 0.038 -0.321"], "intermediate 3": ["N -0.976 -2.374 0.966", "Si -0.739 -0.323 0.620", "H 0.560 -0.397 1.408", "O 0.415 -0.830 -0.795", "O -0.253 -0.932 -2.091", "O 2.613 0.680 -1.269", "O 1.646 2.889 0.211", "O -0.563 1.437 0.330", "H -1.961 -2.653 0.938", "H -0.614 -2.642 1.884", "H -1.676 -0.169 1.832", "H -1.893 -0.476 -0.404", "H 1.452 3.667 -0.332", "H 2.403 1.516 -0.800", "H 1.809 0.121 -1.100", "H -0.480 -2.937 0.270", "H 0.783 2.380 0.256", "H -1.190 -0.782 -1.819", "H -1.336 1.824 -0.105"], "saddle 3": ["N -0.815 -2.177 1.282", "Si -0.390 -0.119 0.997", "H 1.153 -0.548 1.227", "O 0.610 -0.592 -0.384", "O -0.120 -0.549 -1.961", "O 2.646 1.034 -1.243", "O -0.104 2.203 -1.838", "O -0.032 1.617 0.825", "H -0.816 -2.690 0.397", "H -1.734 -2.313 1.712", "H -0.749 -0.012 2.471", "H -1.740 -0.087 0.317", "H -0.147 1.242 -2.062", "H 1.974 0.411 -0.871", "H 2.083 1.730 -1.622", "H -0.128 -2.634 1.889", "H -0.099 2.156 -0.849", "H -1.017 -0.824 -1.707", "H -0.575 2.152 1.421"], "the products' complex": ["N 1.453 -1.550 -0.258", "Si 0.506 -1.096 1.146", "H 0.022 1.551 0.440", "O -0.549 0.061 0.784", "O 0.431 2.433 0.174", "O -1.375 0.088 -1.772", "O -3.044 0.007 1.647", "O 2.074 0.911 -1.584", "H 2.333 -2.031 -0.059", "H 0.963 -2.076 -0.985", "H -0.206 -2.283 1.718", "H 1.536 -0.680 2.145", "H -0.272 2.903 -0.297", "H -0.579 0.330 -2.268", "H -1.069 0.066 -0.822", "H -2.094 0.013 1.321", "H -3.569 -0.228 0.868", "H 1.893 0.039 -1.146", "H 1.546 1.543 -1.050"], "saddle 4": ["N -1.794 -0.953 -0.522", "Si -0.207 -1.207 -1.243", "H 0.310 -2.086 0.044", "O 2.013 0.655 -1.106", "O 1.241 -0.722 -0.447", "O -1.386 1.114 1.374", "O 1.144 0.158 2.172", "O 0.245 2.650 -0.379", "H 2.777 0.635 -0.506", "H -2.513 -0.577 -1.144", "H -0.089 -2.377 -2.181", "H -0.279 -0.069 -2.236", "H 1.149 -0.615 2.757", "H -0.377 2.188 0.225", "H -0.571 0.798 1.822", "H -2.192 -1.716 0.029", "H 1.217 -0.215 1.261", "H -1.580 0.389 0.718", "H 0.892 1.949 -0.636"]}, "run_times": ["search by a learned potential (OrbMol-v2) plus a model of solvation, 2 runs (12 to 19 atoms): 329 to 1,114 s each on 16 vCPUs (AMD EPYC).", "convergence of saddles, with the descents to their ends, by B3LYP-D4 in C-PCM water, in PySCF, 6 runs (19 atoms): 382 to 928 s each on 4 vCPUs (AMD EPYC).", "relaxation of the lowest candidates by B3LYP-D4 in C-PCM water, in PySCF, 10 runs (3 to 19 atoms): 17 to 316 s each on 4 vCPUs (AMD EPYC, Intel Xeon).", "vibrations by B3LYP-D4 in C-PCM water, in PySCF, 10 runs (19 atoms): 154 to 330 s each on 16 vCPUs (AMD EPYC, Intel Xeon).", "def2-TZVPD single points in PySCF, in four functionals in SMD water, and in ωB97M-V also in C-PCM and a vacuum, 16 runs (3 to 19 atoms): 18 to 356 s each on 4 vCPUs (AMD EPYC, Intel Xeon).", "search by a learned potential (OrbMol-v2) plus a model of solvation, 4 runs (3 to 8 atoms): 10 to 176 s each on 4 vCPUs (AMD EPYC).", "vibrations by B3LYP-D4 in C-PCM water, in PySCF, 5 runs (3 to 12 atoms): 7 to 170 s each on 4 vCPUs (AMD EPYC)."]}